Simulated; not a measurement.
{"formula": "Mg2PdO4", "space_group": "Cmmm", "property": "Seebeck coefficient against doping and temperature", "of": {"carriers": "electrons"}, "method": {"name": "Boltzmann equation at a constant relaxation time, on HSE06's bands with spin–orbit coupling, as our own script fitted them to its levels and r²SCAN's", "program": "The DFT code and BoltzTraP2 26.3.1", "known_error": "In our only tests with gaps over 1 eV in r²SCAN, on three oxides and TiCoSb, whose gaps reach 2.2 eV, it fell short of all 14 measured coefficients, typically by a third."}, "notes": ["BoltzTraP2 interpolated the bands from 263 k-points that symmetry leaves distinct, and misses further points near the edges by about 1 meV.", "Each mass is that of one parabolic band with as many electrons and the same conductivity or Seebeck coefficient.", "The values without an axis are for grains of all orientations side by side.", "While one sign of carrier conducts, the coefficient depends on how the relaxation time changes with energy, and not on its length. The second set of values has scattering in proportion to the density of states, which in doped crystals missed measurements by more, nearly always falling short, and sometimes had the wrong sign.", "Doping only moves the Fermi level in the static crystal's bands, which is crude at 10²¹ per cm³. Phonon drag and polarons are left out, and whether the crystal can be so doped or so heated isn't calculated.", "The remaining notes are on the crystal's structure and ground state.", "In our tests on compounds of Rh, Ir, Pd, Pt or Au with oxygen or a halogen, the gap in r²SCAN was typically 30 to 50% narrower than HSE06's, which may itself be too wide."], "caution": "Some of these results are doubtful; see the notes after them.", "values": {"net_doping_per_cm3": [1e+18, 1e+19, 1e+20, 1e+21], "seebeck_coefficient_microvolt_per_K": {"300 K": [-534, -344, -194, -77], "600 K": [-687, -490, -300, -136], "900 K": [-753, -555, -359, -177]}, "seebeck_coefficient_with_scattering_by_density_of_states_microvolt_per_K": {"300 K": [-410, -218, -64, -33], "600 K": [-549, -353, -172, -62], "900 K": [-635, -438, -247, -95]}, "seebeck_coefficient_by_axis_microvolt_per_K": {"a": {"300 K": [-528, -337, -189, -78], "600 K": [-686, -488, -300, -140], "900 K": [-755, -557, -362, -181]}, "b": {"300 K": [-520, -329, -179, -69], "600 K": [-668, -470, -282, -120], "900 K": [-734, -536, -340, -160]}, "c": {"300 K": [-559, -368, -213, -83], "600 K": [-706, -508, -316, -146], "900 K": [-767, -568, -372, -186]}}, "conductivity_over_relaxation_time_1e18_per_ohm_m_s": {"300 K": [0.035, 0.35, 3.3, 27], "600 K": [0.029, 0.29, 2.8, 25], "900 K": [0.024, 0.24, 2.4, 22]}, "conductivity_over_relaxation_time_by_axis_1e18_per_ohm_m_s": {"a": {"300 K": [0.032, 0.32, 2.9, 24], "600 K": [0.026, 0.26, 2.5, 22], "900 K": [0.022, 0.22, 2.1, 19]}, "b": {"300 K": [0.04, 0.4, 3.5, 25], "600 K": [0.029, 0.29, 2.8, 22], "900 K": [0.022, 0.22, 2.2, 18]}, "c": {"300 K": [0.032, 0.32, 3.4, 33], "600 K": [0.032, 0.32, 3.2, 31], "900 K": [0.029, 0.29, 2.9, 27]}}, "fermi_level_above_the_conduction_band_bottom_eV": {"300 K": [-0.08, -0.02, 0.06, 0.18], "600 K": [-0.25, -0.13, 0.0, 0.16], "900 K": [-0.45, -0.27, -0.09, 0.12]}, "conductivity_mass_in_electron_masses": {"300 K": [0.81, 0.82, 0.87, 1.0], "600 K": [0.97, 0.97, 1.0, 1.1], "900 K": [1.2, 1.2, 1.2, 1.3]}, "seebeck_mass_in_electron_masses": {"300 K": [1.4, 1.4, 2.0, 2.7], "600 K": [2.2, 2.3, 2.4, 2.7], "900 K": [2.5, 2.5, 2.5, 2.6]}, "highest_power_factor_over_relaxation_time_1e10_W_per_m_K2_s": {"300 K": 18, "600 K": 46, "900 K": 68}, "doping_at_that_power_factor_per_cm3": {"300 K": 5e+20, "600 K": 9e+20, "900 K": 1e+21}, "seebeck_coefficient_at_that_power_factor_microvolt_per_K": {"300 K": -111, "600 K": -144, "900 K": -177}, "gap_of_these_bands_eV": 3.41}, "structure": {"cell": {"a": 5.951, "b": 8.487, "c": 3.001}, "sites": [["Mg", "4e", 0.25, 0.25, 0], ["Pd", "2c", 0.5, 0, 0.5], ["O", "4g", 0.2777, 0, 0], ["O", "4j", 0, 0.2635, 0.5]], "relaxed_in": "r²SCAN", "starting_structure": "a guess, made by putting other elements into another crystal's structure, and relaxing or resizing it with learned potentials"}, "ground_state": {"method": "r²SCAN", "program": "dft", "energy_above_hull_meV_per_atom": 0, "magnetic_order": "none"}, "notes_on_the_results": {"notes": ["The bands are r²SCAN's, corrected by a fit to HSE06's own levels at 86 k-points. Near the edges the fit misses a point that is left out of it by about 12 meV, on average.", "The bands have a gap of 3.41 eV, against a gap of 1.99 eV in r²SCAN with spin–orbit coupling.", "Within 0.3 eV of their bottom, the conduction bands have minima at the zone-boundary point k = (0, 1, 0) (one valley) and at a point near k = (0.49, 0.01, 0.28) (4 valleys, 0.07 eV higher). Here k is in the reciprocal axes of the conventional cell. Near the valence band's top the fit misses one of HSE06's own levels by 34 meV. Valleys with a barrier of under 15 meV between them count as one.", "The highest power factor is sought among the dopings of 10¹⁷ to 10²¹ per cm³ that give the coefficient the carriers' own sign, and leave the Fermi level within 0.5 eV of the gap. At 900 K it is still rising at one of those limits."]}, "run_times": {"this_property": ["r²SCAN+SOC single point with band energies, 2 runs (7 atoms, 120 k-points): 8 s (bands at 100 k-points) and 10 s (bands at 142 k-points) on 16 vCPUs (AMD EPYC).", "r²SCAN+SOC single point with band energies, 4 runs (7 atoms, 120 k-points): from 12 s (bands at 13 k-points) to 25 s (bands at 32 k-points) on 4 vCPUs, summing to 69 s.", "Gaussian-process model of a hybrid's correction to the bands, 4 runs: 1 to 2 s each on 4 vCPUs (Intel Xeon), summing to 7 s.", "HSE06+SOC single point with band energies, 3 runs (7 atoms, 90 k-points, light settings): from 18 s (bands at 19 k-points) to 34 s (bands at 24 k-points) on 16 vCPUs (AMD EPYC), summing to 75 s.", "BoltzTraP2, band interpolation and Boltzmann transport (7 atoms, 7 bands, 263 irreducible k-points): 7 s on 4 vCPUs (Intel Xeon).", "BoltzTraP2, band interpolation and search for valleys (7 atoms, 7 bands, 263 irreducible k-points): 5 s on 4 vCPUs (Intel Xeon).", "Together these used 31 vCPU-minutes."]}}